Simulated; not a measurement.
{"series": "A free film of polar orthorhombic (Pca2₁) ZrO2 with (111) faces, 3 layers of cations thick, at its crystal's own lattice, with 4 × (H2O taken up) on each face of the cell", "what_changes": "what cancels the polarisation's bound charge", "about": "These values are gathered from the members' own records, and the series may have further members that aren't given here. A pair of members is compared in the methods that have both. The methods disagree on it if two put it in opposite orders, each by more than any stated margin, and it's otherwise too close to tell if one is within that margin. Signs are counted likewise. A percentage is null where the mean size is within the margin. Agreement between methods doesn't show that they're right.", "quantities": [{"quantity": "the film's energy over the compound's usual crystal, against free H2O at 0 K, in meV per cation", "methods_and_checks": [{"for": ["nothing"], "about": "Single points, in VASP unless another code is named, on r²SCAN+rVV10 structures that the learned potential PET-MAD searched, at 0 K with static nuclei. One-shot HSE06 is HSE06's energy and levels on r²SCAN+rVV10's orbitals, without self-consistency. r²SCAN+rVV10's adsorption energies of water, with no vibrations, against 10 heats measured on oxides' powders: 39% off on average (our mark is 25%), and 10 are too large in size; the changes between them are 59% off (mark 50%), and 26 of 33 go the right way. This missed our marks. r²SCAN+rVV10's adsorption energies of water and ammonia, with no vibrations, against 6 from thermal desorption off single faces of TiO2 and MgO: 24% off on average (our mark is 25%), and 5 are too large in size; the changes between them are 40% off (mark 50%), and 6 of 6 go the right way. This met our marks. r²SCAN+rVV10's surface energies with water, against 7 measured on powders: 62% off on average (our mark is 25%), and 0 are too large in size; the changes between them are 92% off (mark 50%), and 13 of 17 go the right way. This missed our marks. A search with twice the effort, from another seed, found a lower form, by over 0.02 J/m², in 3 of 34 films with an ending or moved ions that keep their phase. The largest gain was 0.09 J/m², or 8% of their mean surface energy. The records give the forms so found, but a film with no such start may have missed as much."}, {"for": ["1 × (H⁺ taken off on the polarisation's positive face and H⁺ added on its negative one)"], "about": "Single points, in VASP unless another code is named, on r²SCAN+rVV10 structures that the learned potential PET-MAD searched, at 0 K with static nuclei. One-shot HSE06 is HSE06's energy and levels on r²SCAN+rVV10's orbitals, without self-consistency. It hasn't been checked against measurements. A search with twice the effort, from another seed, found a lower form, by over 0.02 J/m², in 3 of 34 films with an ending or moved ions that keep their phase. The largest gain was 0.09 J/m², or 8% of their mean surface energy. The records give the forms so found, but a film with no such start may have missed as much."}], "members": [{"member": "nothing", "note": "Its faces have over 11 μC/cm² of uncancelled charge. Some of its molecules are on no cation, and its levels depend on how those are turned, so they aren't compared.", "r²SCAN+rVV10": -85.0, "r²SCAN": -85.6, "PBEsol": -112.8, "LDA": -273.6, "one-shot HSE06": -15.8, "HSE06": -18.6}, {"member": "1 × (H⁺ taken off on the polarisation's positive face and H⁺ added on its negative one)", "note": "Some of its molecules are on no cation, and its levels depend on how those are turned, so they aren't compared.", "r²SCAN+rVV10": -119.3, "r²SCAN": -112.1, "PBEsol": -138.4, "LDA": -309.6, "one-shot HSE06": -25.2, "HSE06": -28.2}], "agreement": {"margin": 3.0, "all methods": {"on_each_member's_sign": {"agree": 2, "disagree": 0}, "on_each_pair's_order": {"agree": 1, "disagree": 0}}, "r²SCAN against r²SCAN+rVV10": {"on_each_member's_sign": {"agree": 2, "disagree": 0}, "on_each_pair's_order": {"agree": 1, "disagree": 0}, "mean_difference": 3.3, "mean_absolute_difference_as_percent_of_the_mean_size": 3.8, "mean_absolute_difference_in_changes_between_members_as_percent_of_their_mean_size": 22.7}, "PBEsol against r²SCAN+rVV10": {"on_each_member's_sign": {"agree": 2, "disagree": 0}, "on_each_pair's_order": {"agree": 1, "disagree": 0}, "mean_difference": -23.5, "mean_absolute_difference_as_percent_of_the_mean_size": 23.0, "mean_absolute_difference_in_changes_between_members_as_percent_of_their_mean_size": 25.4}, "LDA against r²SCAN+rVV10": {"on_each_member's_sign": {"agree": 2, "disagree": 0}, "on_each_pair's_order": {"agree": 1, "disagree": 0}, "mean_difference": -189.0, "mean_absolute_difference_as_percent_of_the_mean_size": 185.5, "mean_absolute_difference_in_changes_between_members_as_percent_of_their_mean_size": 5.0}, "one-shot HSE06 against r²SCAN+rVV10": {"on_each_member's_sign": {"agree": 2, "disagree": 0}, "on_each_pair's_order": {"agree": 1, "disagree": 0}, "mean_difference": 81.7, "mean_absolute_difference_as_percent_of_the_mean_size": 79.9, "mean_absolute_difference_in_changes_between_members_as_percent_of_their_mean_size": 72.6}, "HSE06 against r²SCAN+rVV10": {"on_each_member's_sign": {"agree": 2, "disagree": 0}, "on_each_pair's_order": {"agree": 1, "disagree": 0}, "mean_difference": 78.8, "mean_absolute_difference_as_percent_of_the_mean_size": 77.1, "mean_absolute_difference_in_changes_between_members_as_percent_of_their_mean_size": 72.0}}}, {"quantity": "the polar shift in the film's middle, as a percentage of the crystal's", "methods_and_checks": ["Single points, in VASP unless another code is named, on r²SCAN+rVV10 structures that the learned potential PET-MAD searched, at 0 K with static nuclei. One-shot HSE06 is HSE06's energy and levels on r²SCAN+rVV10's orbitals, without self-consistency. It hasn't been checked against measurements. A search with twice the effort, from another seed, found a lower form, by over 0.02 J/m², in 3 of 34 films with an ending or moved ions that keep their phase. The largest gain was 0.09 J/m², or 8% of their mean surface energy. The records give the forms so found, but a film with no such start may have missed as much. With hydrogen on the faces, the levels depend on which of several nearly tied arrangements is lowest. In 33 of our first 94 watered films with several forms, those within 0.1 eV of each other differed by over 0.5 eV in the vacuum's step, and by up to 1.9 eV, or 30% of an ionisation energy."], "members": [{"member": "nothing", "note": "Its faces have over 11 μC/cm² of uncancelled charge. Some of its molecules are on no cation, and its levels depend on how those are turned, so they aren't compared.", "r²SCAN+rVV10": 66.0}, {"member": "1 × (H⁺ taken off on the polarisation's positive face and H⁺ added on its negative one)", "note": "Some of its molecules are on no cation, and its levels depend on how those are turned, so they aren't compared.", "r²SCAN+rVV10": 112.0}]}]}